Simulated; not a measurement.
{"formula": "EuPd3B", "space_group": "Pm-3m", "property": "magnetic ordering temperature, exchange couplings and magnons", "method": {"name": "r²SCAN+U (U = 5.4 eV on Eu) linear response, with a classical Monte Carlo", "program": "The DFT code and UppASD 6.0.2"}, "notes": ["These values belong to the calculated collinear order, which may well not be the real one, and another order would have others.", "The spins are turned slightly, with all the electrons free to relax, and the energy is mapped on E = −Σ J e·e over pairs of unit vectors, so a positive J favours parallel spins.", "The model leaves out anisotropy, which can hold a collinear order against a small gain.", "The Curie–Weiss temperature is much rougher than an ordering temperature, and can have the wrong sign where couplings compete.", "A coupling's neighbours are the number of such pairs that an atom of its first site has, on average.", "The remaining notes are on the crystal's structure and ground state.", "A real form can lie above another if it is made at high pressure or temperature. DFT can also misrank two forms, as r²SCAN puts rutile above anatase, and hcp Co above bcc.", "r²SCAN puts Eu's filled 4f levels too high, which narrows the gap of a compound of divalent Eu or closes it, and its volume can be 5% too small. It also binds trivalent Eu too weakly, by about 0.6 eV for each Eu atom beyond its usual error, in our test against measurement.", "r²SCAN can choose the wrong magnetic order in a metal."], "caution": "Some of these results are doubtful; see the notes after them.", "values": {"neel_temperature_K": null, "mean_field_temperature_K": null, "curie_weiss_temperature_K": -12, "model_keeps_the_order": false, "magnon_bandwidth_meV": null, "mean_spins_with_what_they_induce_μB": {"Eu": 7.21}, "chief_couplings": [{"pair": "Eu–Eu", "distance_Å": 4.34, "neighbours": 4, "spins": "opposed", "J_meV": 0.1}, {"pair": "Eu–Eu", "distance_Å": 4.34, "neighbours": 2, "spins": "parallel", "J_meV": 0.0}, {"pair": "Eu–Eu", "distance_Å": 6.13, "neighbours": 12, "spins": "67% opposed", "J_meV": -0.45}, {"pair": "Eu–Eu", "distance_Å": 7.51, "neighbours": 8, "spins": "parallel", "J_meV": 0.21}, {"pair": "Eu–Eu", "distance_Å": 8.67, "neighbours": 6, "spins": "parallel", "J_meV": 0.06}, {"pair": "Eu–Eu", "distance_Å": 9.7, "neighbours": 24, "spins": "67% opposed", "J_meV": -0.07}, {"pair": "Eu–Eu", "distance_Å": 10.62, "neighbours": 24, "spins": "67% opposed", "J_meV": 0.07}]}, "structure": {"cell": {"a": 4.337}, "sites": [["Eu", "1a", 0, 0, 0], ["Pd", "3c", 0, 0.5, 0.5], ["B", "1b", 0.5, 0.5, 0.5]], "relaxed_in": "r²SCAN", "starting_structure": "a calculated one from the Materials Project"}, "ground_state": {"method": "r²SCAN", "program": "dft", "energy_above_hull_meV_per_atom": 134, "magnetic_order": "antiferromagnetic"}, "notes_on_the_results": {"notes": ["Europium's couplings are weak, so they can be sensitive to the PAW data, to the U, and to the orbitals on which that acts, which here are orthogonalised pseudo-atomic ones.", "In this calculation it is a metal.", "All of one atom's couplings add up to: Eu +3.83 meV. In such a sum each counts as positive where it favours this order. The model fades them out between 12 and 24 Å, and each sum is of the faded ones, though the chief couplings are given whole. Pairs that the crystal's symmetry relates have different couplings in this order, which no Heisenberg model on a rigid lattice would give. The couplings are therefore averaged, and then add up to: Eu +4.22 meV. In the model, parallel spins lie 3.6 meV per spin above this order, with the structure held.", "In the model this order is stable against every small turn, so no spiral, canting or other order lies lower. That is for the averaged couplings. With those that were calculated, a small turn lowers this order's energy markedly, so a canted state or another order may lie lower.", "In a classical Monte Carlo (UppASD) it orders at 12 K, against 16 K in mean field. Couplings that oppose this order cancel 51% of those that favour it. The Monte Carlo's figure is sensitive to errors in that share.", "Magnons, by UppASD's linear spin-wave theory without anisotropy: their band is 1.9 meV wide, and long waves travel at 1.2 km/s in the fastest direction. The long waves' speed in the slowest direction couldn't be settled. The higher magnons would be broadened by the electrons' spin flips.", "Since the couplings that were calculated leave this order far from stable, neither its ordering temperatures nor its magnons count as values.", "The response is on a k-mesh of 512 points, with a smearing of 0.1 eV.", "A metal's distant couplings converge slowly. In our test on 142 metals of up to 16 atoms, by the force theorem, a k-mesh 1.5 times as fine, with the couplings faded out by 36 Å, changed the mean-field temperature by a median 1%. It changed those stiffnesses and magnon speeds that we would give as values by a median 3%, and one in ten by over 14%, and it reversed the order's stability against small turns in 9 of the metals.", "The remaining notes are on the crystal's structure and ground state.", "Another structure of this formula, one from OQMD in space group P4mm, lies 74 meV per atom below the crystal."]}, "run_times": {"this_property": ["r²SCAN+U single point (10 atoms, 90 k-points, spin-polarised, light settings): 11 s on 4 vCPUs (AMD EPYC).", "r²SCAN+U single point with exchange couplings (10 atoms, 512 k-points, spin-polarised): 7.2 min on 8 vCPUs (Intel Xeon).", "UppASD, classical Heisenberg Monte Carlo temperature scan with the model's ground state and spin waves (2 spins and 738 couplings per cell, supercells of some thousands of spins): 5.7 min on 2 vCPUs (AMD EPYC).", "Together these used 70 vCPU-minutes."]}}